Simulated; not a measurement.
{"formula": "IrAu2Zn5", "space_group": "I4/mmm", "property": "relaxed structure and formation energy", "method": {"name": "r²SCAN", "program": "dft", "known_error": "On alloys and other crystals with few anions or none in our tests, it missed measured formation enthalpies by 0.05 eV per atom and volumes by 1.5% on average. Its competing phases and elements may have used any of our builds. Put on one zero, their energies agreed within 0.13 meV per atom in nine of ten, but about one magnetic run in fifty ended in another state."}, "notes": ["A learned potential took the relaxation's first steps, and DFT finished it. No distortion of lower symmetry was looked for, except any that an order of spins or orbitals brings, so the crystal may be unstable against one.", "The values with spin–orbit coupling rest on a further run, with no atom moved. All the others leave it out.", "The hull is built from a list of measured and predicted phases of these elements, in the same method. Most of those were relaxed by a learned potential and then loosely by DFT, which in a few left the potential's cell as it was.", "In our tests the cohesive energies of 22 transition metals missed by 0.4 eV per atom on average, and a compound carries its elements' errors in proportion.", "The states at the Fermi level are averaged over about 0.1 eV.", "A label such as Zn1 counts that element's sites, in the structure's order.", "The formation energy is relative to fcc Ir, fcc Au and hcp Zn.", "Our list of phases has no other structure of this formula, so none was compared."], "structure": {"cell": {"a": 4.015, "c": 14.546}, "sites": [["Ir", "2a", 0, 0, 0], ["Au", "4e", 0, 0, 0.2468], ["Zn", "2b", 0, 0, 0.5], ["Zn", "8g", 0, 0.5, 0.1182]], "relaxed_in": "r²SCAN", "before_relaxation": {"source": "a calculated one from the Alexandria database", "space_group": "I4/mmm", "cell": {"a": 4.041, "c": 14.904}, "sites": [["Ir", "2a", 0, 0, 0], ["Au", "4e", 0, 0, 0.2444], ["Zn", "2b", 0, 0, 0.5], ["Zn", "8g", 0, 0.5, 0.1176]]}}, "values": {"formation_energy_eV_per_atom": -0.22, "energy_above_hull_meV_per_atom": 34, "cohesive_energy_eV_per_atom": 2.89, "band_gap_eV": 0.0, "states_at_fermi_level_per_eV_per_atom": 0.24, "unenhanced_sommerfeld_coefficient_mJ_per_K2_per_mol_of_atoms": 0.56, "density_g_per_cm3": 12.93, "volume_Å3_per_atom": 14.65, "magnetic_order": "none", "formation_energy_with_spin_orbit_eV_per_atom": -0.219, "band_gap_with_spin_orbit_eV": 0.0, "states_at_fermi_level_with_spin_orbit_per_eV_per_atom": 0.24, "dimensions_of_bonding": 3, "is_polar": false, "nearest_neighbours_Å": {"Ir–Zn": 2.64, "Zn–Zn": 2.64, "Au–Zn": 2.74}, "neighbours": {"Ir": "12 Zn (8 at 2.64 and 4 at 2.84 Å) [cuboctahedron]", "Au": "8 Zn (4 at 2.74 and 4 at 2.81 Å) and 4 Au at 2.84 Å [cuboctahedron]", "Zn1": "8 Zn at 2.64 Å and 4 Ir at 2.84 Å [cuboctahedron]", "Zn2": "2 Ir at 2.64 Å, 6 Zn (2 at 2.64 and 4 at 2.84 Å) and 4 Au (2 at 2.74 and 2 at 2.81 Å) [cuboctahedron]"}, "shortest_distances_of_other_pairs_Å": {"Ir–Au": 3.59}, "lowest_mixture_of_other_formulas": [{"formula": "AuZn", "space_group": "P2_13", "share_of_atoms": 0.5, "formation_energy_eV_per_atom": -0.232, "structure_is_by_analogy": true}, {"formula": "Ir3Zn10", "space_group": "Cm", "share_of_atoms": 0.375, "formation_energy_eV_per_atom": -0.266, "structure_is_by_analogy": true}, {"formula": "Ir4Zn9", "space_group": "I4/mmm", "share_of_atoms": 0.125, "formation_energy_eV_per_atom": -0.305, "structure_is_from": "our own calculations"}], "energy_above_that_mixture_meV_per_atom": 34}, "notes_on_the_results": {"notes": ["The AuZn in the mixture lies 10 meV per atom below a measured form, which is in space group Pm-3m (COD 1510322).", "No lower state came from starting with parallel or opposed spins."]}, "run_times": {"relaxation_and_ground_state": ["The learned potential PET-MAD, first guess at the structure, which DFT may not use (8 atoms): 16 s on 4 vCPUs (AMD EPYC).", "r²SCAN single point, 7 runs: from 7 s (8 atoms, 288 k-points, light settings) to 37 s (16 atoms, 144 k-points, spin-polarised, light settings) on 4 vCPUs (Intel Xeon), summing to 1.9 min.", "r²SCAN single point, 2 runs (16 atoms, 144 k-points, spin-polarised, light settings): 10 to 12 s each on 16 vCPUs.", "r²SCAN relaxation (8 atoms, 400 k-points, 7 steps): 40 s on 4 vCPUs (Intel Xeon).", "r²SCAN relaxation (8 atoms, 800 k-points, 5 steps): 10 s on 16 vCPUs (Intel Xeon).", "r²SCAN single point with band energies (8 atoms, 400 k-points, bands at 172 k-points): 29 s on 4 vCPUs (Intel Xeon).", "r²SCAN single point with density of states (8 atoms, 147 k-points, 1,176-point k-mesh for the density of states): 20 s on 4 vCPUs (Intel Xeon).", "r²SCAN+SOC single point with density of states (8 atoms, 147 k-points, 1,176-point k-mesh for the density of states): 29 s on 16 vCPUs (Intel Xeon).", "Together these used 31 vCPU-minutes."]}}